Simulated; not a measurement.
{"formula": "BaMgPd", "space_group": "Pnma", "property": "electric field gradients and quadrupole couplings", "method": {"name": "r²SCAN", "program": "our DFT code", "known_error": "In our tests on 74 crystals, 83 quadrupole couplings of various elements lay typically 10% from the measured ones, and within 25% four times in five, though small ones can be far off."}, "notes": ["The gradients are for atoms at rest. Vzz is the tensor's principal value of largest size. A coupling is the size of eQVzz/h, for the isotope's tabulated quadrupole moment Q (Stone, IAEA, INDC(NDS)-0833, 2021).", "The gradient at Pd is what is left of large parts that cancel. In our repeats of gradients over 0.3 × 10²¹ V/m² that passed our other checks, our DFT code's and VASP's sizes differed by over a quarter at 3 of 36 sites of Pd and 12 of 55 of Pt."], "caution": "Some of these results are doubtful; see the notes after them.", "values": {"sites": {"Ba": {"Vzz_1e21_V_per_m2": 4.45, "asymmetry": 0.03, "isotope": "137Ba", "quadrupole_coupling_size_MHz": 25.4, "highest_NQR_line_MHz": 12.7}, "Mg": {"Vzz_1e21_V_per_m2": 0.73, "asymmetry": 0.04, "Vzz_axis": "at 85° to its shortest bond (to Pd)", "isotope": "25Mg", "quadrupole_coupling_size_MHz": 3.5, "highest_NQR_line_MHz": 1.05}, "Pd": {"Vzz_1e21_V_per_m2": -5.69, "asymmetry": 0.88, "isotope": "105Pd", "quadrupole_coupling_size_MHz": 90.8, "highest_NQR_line_MHz": 24.5}}}, "structure": {"cell": {"a": 7.925, "b": 4.54, "c": 9.251}, "sites": [["Ba", "4c", 0.0333, 0.25, 0.1797], ["Mg", "4c", 0.127, 0.25, 0.5512], ["Pd", "4c", 0.2865, 0.25, 0.8915]], "relaxed_in": "r²SCAN", "starting_structure": "a calculated one from the Alexandria database"}, "ground_state": {"method": "r²SCAN", "program": "our DFT code", "energy_above_hull_meV_per_atom": 15, "magnetic_order": "none"}, "notes_on_the_results": {"notes": ["Among the atoms of Mg, Vzz lies along 2 different directions.", "At Ba and Pd, a coarser mesh of k-points may change the gradient by up to a quarter, or by 0.04 × 10²¹ V/m² where it is small.", "Where the asymmetry is near 1, Vzz's sign and axis say little.", "The remaining notes are on the crystal's structure and ground state.", "Another structure of this formula, one from OQMD in space group P4/nmm, lies 8 meV per atom below the crystal."]}, "run_times": {"this_property": ["Our DFT code, r²SCAN single point with electric field gradients, 2 runs (12 atoms): 9 s (270 k-points) and 15 s (588 k-points) on 16 vCPUs (AMD EPYC)."]}}